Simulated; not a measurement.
{"formula": "LaYAgZn", "space_group": "F-43m", "property": "plasma frequency and Fermi velocity", "method": {"name": "r²SCAN", "program": "The DFT code and BoltzTraP2 26.3.1", "known_error": "In our tests on 28 metals, its plasma frequencies missed the measured ones by 13% in the median and were mostly too high, most of all in the magnets Fe and FeSn, at 1.7 and 2.6 times the measured."}, "notes": ["BoltzTraP2 interpolated the bands from 195 irreducible k-points. The sums over the Fermi surface are at 300 K, without spin–orbit coupling. The plasma frequency is Drude's, unscreened. All electrons are taken to have one mean free path λ, which isn't calculated. Correlations that make electrons heavier are left out."], "structure": {"cell": {"a": 7.406}, "sites": [["La", "4a", 0, 0, 0], ["Y", "4b", 0.5, 0.5, 0.5], ["Ag", "4c", 0.25, 0.25, 0.25], ["Zn", "4d", 0.75, 0.75, 0.75]], "relaxed_in": "r²SCAN", "starting_structure": "a calculated one from the Alexandria database"}, "values": {"plasma_frequency_eV": 3.88, "rms_fermi_velocity_1e5_m_per_s": 4.68, "resistivity_times_mean_free_path_1e-16_ohm_m2": 15.6}, "ground_state": {"method": "r²SCAN", "program": "dft", "energy_above_hull_meV_per_atom": 35, "magnetic_order": "none"}, "notes_on_the_results": {"notes": ["On their own k-mesh, these sums have 0.67 states per eV and atom at the Fermi level."]}, "run_times": {"this_property": ["r²SCAN single point with band energies, 5 runs (4 atoms, 432 k-points): from 6 s (bands at 35 k-points) to 24 s (bands at 320 k-points) on 4 vCPUs (AMD EPYC), summing to 74 s.", "BoltzTraP2, band interpolation and Boltzmann transport, 3 runs (4 atoms, 5 bands): from 4 s (35 irreducible k-points) to 6 s (195 irreducible k-points) on 4 vCPUs (Intel Xeon), summing to 16 s.", "Together these used 6.0 vCPU-minutes."]}}